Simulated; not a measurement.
{"formula": "ScTiCoIr", "space_group": "F-43m", "property": "magnetocrystalline anisotropy and orbital moments", "method": {"name": "r²SCAN with spin–orbit coupling, by second variation with a local stand-in for r²SCAN's exchange–correlation kernel in the spins' response", "program": "dft", "known_error": "We haven't tested its orbital moments against measurements."}, "notes": ["Orbital moments are means over a site's atoms, within atomic spheres, in second variation, and positive where parallel to the atom's spin.", "The finest k-mesh has 729 points, with 46 empty bands and a smearing of 0.1 eV.", "The remaining notes are on the crystal's structure and ground state.", "r²SCAN puts the magnetic metals Cr, Fe and Co too low in energy beside many of their compounds, so one that has been made can seem unstable, most of all where that element is among its competing phases.", "r²SCAN can give a metal moments that are too large, or that the real one lacks, and can choose the wrong order."], "values": {"anisotropy_constant_MJ_per_m3": null, "spin_magnetisation_T": 0.19, "orbital_moments_μB": {"spins along a": {"Sc": -0.011, "Ti": -0.03, "Co": 0.033, "Ir": 0.02}}}, "structure": {"cell": {"a": 6.241}, "sites": [["Sc", "4a", 0, 0, 0], ["Ti", "4b", 0.5, 0.5, 0.5], ["Co", "4c", 0.25, 0.25, 0.25], ["Ir", "4d", 0.75, 0.75, 0.75]], "relaxed_in": "r²SCAN", "starting_structure": "a calculated one from the Alexandria database"}, "ground_state": {"method": "r²SCAN", "program": "dft", "energy_above_hull_meV_per_atom": 32, "magnetic_order": "ferromagnetic"}, "notes_on_the_results": {"notes": ["Spin–orbit coupling is added to the collinear state by second variation. In r²SCAN the spin moments within atomic spheres are Sc −0.12, Ti −0.21, Co 1.54, Ir 0.16 μB.", "The crystal and its order are cubic, so to second order in the coupling no direction is favoured. The fourth-order constant that is left isn't calculated. In a metal it is usually some hundredths of a MJ/m³, but can be much more where an atom has a large orbital moment."]}, "run_times": {"this_property": ["r²SCAN single point with force-theorem magnetic anisotropy (4 atoms, 9×9×9 k-mesh, spin-polarised): 32 s on 4 vCPUs (AMD EPYC)."]}}